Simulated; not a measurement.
{"formula": "SrMg14VO16", "space_group": "Pmmm", "property": "orbital make-up of the electronic states", "method": {"name": "r²SCAN+U (U = 1 eV on V), with Löwdin's projections of the states", "program": "our DFT code", "known_error": "In our tests on eleven compounds of Cr to Ni, VASP's U, which acts on other orbitals than our DFT code's, gave the d states 1 to 9 points more of the valence edge, in one made the lowest empty state another band's, and moved the d states' centre up by up to 0.4 eV and the anion's p down by up to 0.6 in the five where those were compared, while another choice of orbitals often changes a share by 10 to 60% of itself."}, "notes": ["Our DFT code projects the states on free atoms' orbitals, made orthogonal by Löwdin's method, and our own script averages over energy, so counts and shares are approximate.", "A shell's centre is the mean energy of the middle 80% of its filled states, over all its element's atoms, and its marks are the means around their 10% and 90% points. Its count includes its share of the bonds, so a formally empty shell has one too.", "What a shell has below the lowest energy that is counted, as in the 2s bands of N, O and F, is left out, so its count can be short.", "Energies are from the valence-band top, and states are counted down to −12 eV. A shell may have gaps between its marks, so its centre is a mean and needn't be a level. Weight in a distant band can pull a mark far out, and the centre too.", "The U lowers the filled states of the shell that it acts on and raises the empty ones, so these figures depend on its size.", "The shares of the highest filled and the lowest empty state are means over any states that are degenerate with them. Those within 0.3 eV can differ, since a flatter band nearby can outweigh that state.", "The empty d shell of Sr is projected on for the shares, and not for the counts.", "The d shell of Sr is wide enough to take in part of the neighbours' states, so its weight in the filled states can be too high.", "The remaining notes are on the crystal's structure and ground state.", "In our tests on oxides, the gap in r²SCAN with a U missed measured ones by 0.5 eV on average, and was about as often too wide as too narrow.", "r²SCAN+U can choose the wrong magnetic order, or give one to a crystal that really has none."], "caution": "Some of these results are doubtful; see the notes after them.", "structure": {"cell": {"a": 4.341, "b": 8.545, "c": 8.62}, "sites": [["Sr", "1a", 0, 0, 0], ["Mg", "1e", 0, 0.5, 0], ["Mg", "1g", 0, 0.5, 0.5], ["Mg", "2o", 0.5, 0.2595, 0], ["Mg", "2p", 0.5, 0.2517, 0.5], ["Mg", "2s", 0.5, 0, 0.2583], ["Mg", "2t", 0.5, 0.5, 0.2514], ["Mg", "4u", 0, 0.2556, 0.255], ["V", "1c", 0, 0, 0.5], ["O", "1b", 0.5, 0, 0], ["O", "1d", 0.5, 0, 0.5], ["O", "1f", 0.5, 0.5, 0], ["O", "1h", 0.5, 0.5, 0.5], ["O", "2m", 0, 0.2725, 0], ["O", "2n", 0, 0.2569, 0.5], ["O", "2q", 0, 0, 0.2655], ["O", "2r", 0, 0.5, 0.2548], ["O", "4v", 0.5, 0.25, 0.2507]], "relaxed_in": "r²SCAN+U (U = 1 eV on V)", "starting_structure": "a calculated one from the Materials Project"}, "values": {"filled_shells": {"V 3d": {"electrons_per_atom": 3.6, "centre_eV": -1.22, "lower_mark_eV": -6.1, "upper_mark_eV": 0.0}, "O 2p": {"electrons_per_atom": 5.5, "centre_eV": -5.17, "lower_mark_eV": -7.0, "upper_mark_eV": -3.9}}, "shares_within_0.3_eV_of_the_valence_band_top_percent": {"V 3d": 86, "O 2p": 11, "Sr 4d": 1, "the rest": 2}, "shares_within_0.3_eV_of_the_conduction_band_bottom_percent": {"O 2p": 3, "V 3d": 1, "the rest": 96}, "shares_of_the_highest_filled_state_percent": {"V 3d": 86, "O 2p": 13, "the rest": 2}, "shares_of_the_lowest_empty_state_percent": {"the rest": 99}}, "ground_state": {"method": "r²SCAN+U", "program": "our DFT code", "energy_above_hull_meV_per_atom": 112, "magnetic_order": "antiferromagnetic"}, "notes_on_the_results": {"notes": ["The rest of the states lies in shells that aren't named, such as most elements' outer s, or in no orbital, as between the atoms. At the conduction-band bottom it is so large that the named shells are a poor description. Most metals' empty p shells aren't projected on, so their neighbours' counts and shares take in part of that weight.", "The remaining notes are on the crystal's structure and ground state.", "The lowest calculated mixture of competing phases rests on the fitted energy of V, with which that metal's compounds are usually off by 0.1 eV for each of its atoms, and seldom by over 0.3. Alloys and other metal-rich compounds of V are left out in r²SCAN+U, and one of them might lower the mixture."]}, "run_times": {"this_property": ["Our DFT code, r²SCAN+U single point with density of states, 2 runs (64 atoms, 4×4×4 k-mesh, 8×8×8 k-mesh for the density of states, spin-polarised): 3.3 to 3.7 min each on 16 vCPUs (AMD EPYC).", "Of these, the runs added for the analysis of the shells (methods run: r²SCAN+U) used 59 vCPU-minutes.", "Of these, the runs added for the analysis of the band edges (methods run: r²SCAN+U) used 52 vCPU-minutes.", "A calculation may also rest on runs that weren't added for it."]}}